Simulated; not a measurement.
{"formula": "Na2CaBiH", "space_group": "P4/mmm", "property": "spin–orbit splittings at the band edges", "method": {"name": "r²SCAN with spin–orbit coupling", "program": "dft", "known_error": "In our tests on 11 semiconductors with no atom heavier than tellurium, r²SCAN's split-off energies were typically 5% under the measured ones (in Carrier and Wei, arXiv:cond-mat/0403409), while its gaps are usually too narrow, and its spin splittings have had only one test against measurement (Sakano et al., arXiv:1205.3005)."}, "notes": ["The bands, and so the gap, were made self-consistent with spin–orbit coupling, with no atom moved.", "The crystal has an inversion, which with time reversal keeps every level twofold, so no band's spins are split.", "The remaining notes are on the crystal's structure and ground state.", "Without spin–orbit coupling, the gap in r²SCAN of a compound of Pb, Bi or Po can be far wider than the real one, as it is in PbTe and Bi₂Te₃.", "With spin–orbit coupling a gap in r²SCAN is usually too narrow, so it needn't be nearer the real one than the gap without."], "structure": {"cell": {"a": 4.712, "c": 5.072}, "sites": [["Na", "2e", 0, 0.5, 0.5], ["Ca", "1a", 0, 0, 0], ["Bi", "1c", 0.5, 0.5, 0], ["H", "1b", 0, 0, 0.5]], "relaxed_in": "r²SCAN", "starting_structure": "a calculated one from the Alexandria database"}, "values": {"r²SCAN_gap_without_the_coupling_eV": 0.77, "r²SCAN_gap_with_the_coupling_eV": 0.29, "valence_top_at": "Z", "conduction_bottom_at": "A", "valence_spin_splitting_meV": 0, "valence_spin_splitting_coefficient_α_eV_Å": 0, "conduction_spin_splitting_meV": 0, "conduction_spin_splitting_coefficient_α_eV_Å": 0}, "ground_state": {"method": "r²SCAN", "program": "dft", "energy_above_hull_meV_per_atom": 23, "magnetic_order": "none"}, "notes_on_the_results": {"notes": ["Without the coupling, neither edge is a threefold level that lies clear of the other bands, so no split-off energy is given."]}, "run_times": {"this_property": ["r²SCAN+SOC single point with band energies (5 atoms, 128 k-points, with a search for the band edges over many further k-points): 5 s on 16 vCPUs (Intel Xeon)."]}}